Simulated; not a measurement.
{"formula": "Mo3P", "space_group": "I-42m", "property": "phonon-limited electrical resistivity", "method": {"name": "Harmonic phonons and their coupling to the electrons by linear response in r²SCAN, without spin–orbit coupling, and then the Boltzmann equation, whose result our own script scales to the converged plasma energy", "program": "dft", "known_error": "In our tests it gave 0.35 to 1.6 times the measured resistivities of 37 compounds, and typically 0.85 times."}, "notes": ["The mesh of phonons stands for a supercell 14 Å wide. The electrons' smearing of 0.4 eV, with which the phonons were calculated, can hide a weak charge-density wave. For the sums over the Fermi surface, the phonons and their coupling were interpolated onto a much denser mesh.", "The resistivity that is given without an axis is the inverse of the conductivity's mean over directions, the mean free path is a mean too, and the plasma energy a root mean square.", "In our tests on 20 superconductors, λ in r²SCAN was typically 1.5 times the value inferred from experiment."], "caution": "Some of these results are doubtful; see the notes after them.", "structure": {"cell": {"a": 9.799, "c": 4.817}, "sites": [["Mo", "8f", 0.355, 0, 0], ["Mo", "8i", 0.0923, 0.0923, 0.2334], ["Mo", "8i", 0.2012, 0.2012, 0.7334], ["P", "8g", 0.2915, 0, 0.5]], "relaxed_in": "r²SCAN", "starting_structure": "a measured one from the Crystallography Open Database"}, "values": {"resistivity_300K_microohm_cm": 150, "resistivity_by_axis_300K_microohm_cm": {"a": 170, "c": 120}, "resistivity_rise_300K_percent_per_K": 0.37, "resistivity_77K_microohm_cm": 21, "resistivity_of_8nm_wire_along_best_of_three_axes_300K_microohm_cm": 130, "current_weighted_mean_free_path_300K_nm": 1.4, "drude_lifetime_300K_fs": 4.6, "electronic_thermal_conductivity_by_wiedemann_franz_300K_W_per_m_K": 4.9, "plasma_energy_eV": 2.7, "plasma_energy_by_axis_eV": {"a": 2.5, "c": 3.0}, "root_mean_square_fermi_speed_1e6_m_per_s": 0.23, "states_of_both_spins_at_fermi_level_per_eV_per_atom": 0.75, "electron_phonon_coupling_lambda": 0.94, "transport_electron_phonon_coupling": 0.93, "phonon_energy_below_which_half_of_the_transport_coupling_lies_meV": 19, "phonon_energy_below_which_half_of_the_resistivity_at_77K_lies_meV": 16}, "ground_state": {"method": "r²SCAN", "program": "dft", "energy_above_hull_meV_per_atom": 0, "magnetic_order": "none"}, "notes_on_the_results": {"notes": ["The density of states is averaged over much less than 0.1 eV, and a mean over that range differs from it.", "In μΩ cm, the resistivity is 1207 times the transport coupling, λ_tr, over the square of the plasma energy in eV, times 0.94 for how fully 300 K excites the phonons, and times 1.01 for the rest: the current favours the states that scatter least, and the bands change within kT of the Fermi level. The rise with temperature and the value at 77 K are by Ziman's formula, which at 77 K lay 10 to 80% above the full Boltzmann equation in our tests.", "The mean free path is so short that a real crystal's resistivity would begin to saturate, below the value given. The wire is a square one along c, the best of three directions at right angles, whose walls scatter every electron diffusely. Wires in other directions may differ: in our two tests on cubic metals, they gave up to 7% more in NiAl, and about twice as much in ReO₃.", "The mean free path isn't scaled to the converged plasma energy, and its convergence with the mesh for the Fermi surface wasn't checked. With an eighth of the points on the mesh for the Fermi surface, the resistivity comes out within 1%, and the wire's differs by 1%. The full mesh's density of states is within 3% of the converged one. The phonons' own mesh wasn't refined. The phonons were calculated directly at none of the wavevectors that would double the primitive cell, so an instability there could be missed."]}, "run_times": {"this_property": ["r²SCAN single point, 2 runs (16 atoms): 8 s (45 k-points) and 26 s (360 k-points) on 4 vCPUs (AMD EPYC).", "r²SCAN relaxation (16 atoms, 160 k-points, 2 steps): 8 s on 16 vCPUs (AMD EPYC).", "r²SCAN DFPT electron–phonon coupling with its ground state, Boltzmann resistivity and Eliashberg equations (16 atoms, 6×6×6 k-mesh, 3×3×3 q-mesh, 18×18×18 fine k- and q-mesh): 55 min on 60 vCPUs (Intel Xeon).", "Together these used 55 vCPU-hours."]}}